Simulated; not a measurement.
{"formula": "Ti2MoGe2", "space_group": "P4/mbm", "property": "relaxed structure and formation energy", "method": {"name": "r²SCAN", "program": "dft", "known_error": "On alloys and other crystals with few anions or none in our tests, it missed measured formation enthalpies by 0.05 eV per atom and volumes by 1.5% on average. Its competing phases and elements may have used one too. Put on one zero, their energies agreed within 0.13 meV per atom in nine of ten, but about one magnetic run in fifty ended in another state."}, "notes": ["A learned potential took the relaxation's first steps, and DFT finished it. No distortion of lower symmetry was looked for, except any that an order of spins or orbitals brings, so the crystal may be unstable against one.", "The hull is built from a list of measured and predicted phases of these elements, in the same method. Most of those were relaxed by a learned potential and then loosely by DFT, which in a few left the potential's cell as it was.", "In our tests the cohesive energies of 22 transition metals missed by 0.4 eV per atom on average, and a compound carries its elements' errors in proportion.", "The states at the Fermi level are averaged over about 0.1 eV.", "The formation energy is relative to ω-Ti (lower in r²SCAN than its usual form), bcc Mo and diamond Ge.", "Our list of phases has no other structure of this formula, so none was compared."], "structure": {"cell": {"a": 6.64, "c": 3.528}, "sites": [["Ti", "4g", 0.1708, 0.6708, 0], ["Mo", "2b", 0, 0, 0.5], ["Ge", "4h", 0.3674, 0.8674, 0.5]], "relaxed_in": "r²SCAN", "before_relaxation": {"source": "a calculated one from the Open Quantum Materials Database", "space_group": "P4/mbm", "cell": {"a": 6.669, "c": 3.526}, "sites": [["Ti", "4g", 0.1701, 0.6701, 0], ["Mo", "2b", 0, 0, 0.5], ["Ge", "4h", 0.3667, 0.8667, 0.5]]}}, "values": {"formation_energy_eV_per_atom": -0.593, "energy_above_hull_meV_per_atom": 0, "cohesive_energy_eV_per_atom": 5.14, "band_gap_eV": 0.0, "states_at_fermi_level_per_eV_per_atom": 0.32, "unenhanced_sommerfeld_coefficient_mJ_per_K2_per_mol_of_atoms": 0.76, "density_g_per_cm3": 7.19, "volume_Å3_per_atom": 15.56, "magnetic_order": "none", "dimensions_of_bonding": 3, "is_polar": false, "nearest_neighbours_Å": {"Ge–Ge": 2.49, "Ti–Ge": 2.55, "Mo–Ge": 2.59}, "neighbours": {"Ti": "6 Ge (2 at 2.55 and 4 at 2.69 Å), 4 Mo at 3.03 Å and 7 Ti (1 at 3.21, 4 at 3.48 and 2 at 3.53 Å)", "Mo": "4 Ge at 2.59 Å and 8 Ti at 3.03 Å [distorted cuboctahedron]", "Ge": "1 Ge at 2.49 Å, 6 Ti (2 at 2.55 and 4 at 2.69 Å) and 2 Mo at 2.59 Å"}, "shortest_distances_of_other_pairs_Å": {"Mo–Mo": 3.53}, "lowest_mixture_of_other_formulas": [{"formula": "TiMoGe", "space_group": "Pnma", "share_of_atoms": 0.533, "formation_energy_eV_per_atom": -0.508, "structure_is_by_analogy": true}, {"formula": "Ti5Ge4", "space_group": "Pnma", "share_of_atoms": 0.4, "formation_energy_eV_per_atom": -0.737, "structure_is_from": "the Materials Project"}, {"formula": "MoGe2", "space_group": "Pnma", "share_of_atoms": 0.067, "formation_energy_eV_per_atom": -0.144, "structure_is_from": "the Materials Project"}], "energy_above_that_mixture_meV_per_atom": -17}, "notes_on_the_results": {"notes": ["The relaxed crystal is itself among the listed phases, one from OQMD.", "No lower state came from starting with parallel or opposed spins."]}, "run_times": {"relaxation_and_ground_state": ["The learned potential PET-MAD, first guess at the structure, which DFT may not use (10 atoms): 16 s on 4 vCPUs (Intel Xeon).", "r²SCAN single point, 12 runs: from 8 s (10 atoms, 216 k-points, light settings) to 2.0 min (20 atoms, 5×5×5 k-mesh, spin-polarised, light settings) on 4 vCPUs, summing to 5.6 min.", "r²SCAN relaxation (10 atoms, 224 k-points, 5 steps): 17 s on 4 vCPUs (Intel Xeon 6975P-C).", "r²SCAN single point with band energies (10 atoms, 300 k-points, bands at 158 k-points): 22 s on 4 vCPUs (Intel Xeon 6975P-C).", "Together these used 26 vCPU-minutes."]}}